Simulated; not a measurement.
{"formula": "HfNiGe2", "space_group": "P4/nmm", "property": "relaxed structure and formation energy", "method": {"name": "r²SCAN", "program": "dft", "known_error": "On alloys and other crystals with few anions or none in our tests, it missed measured formation enthalpies by 0.05 eV per atom and volumes by 1.5% on average. Its competing phases and elements may have used any of our builds. Put on one zero, their energies agreed within 0.13 meV per atom in nine of ten, but about one magnetic run in fifty ended in another state."}, "notes": ["A learned potential took the relaxation's first steps, and DFT finished it. No distortion of lower symmetry was looked for, except any that an order of spins or orbitals brings, so the crystal may be unstable against one.", "The values with spin–orbit coupling rest on a further run, with no atom moved. All the others leave it out.", "The hull is built from a list of measured and predicted phases of these elements, in the same method. Most of those were relaxed by a learned potential and then loosely by DFT, which in a few left the potential's cell as it was.", "In our tests the cohesive energies of 22 transition metals missed by 0.4 eV per atom on average, and a compound carries its elements' errors in proportion.", "The states at the Fermi level are averaged over about 0.1 eV.", "A label such as Ge1 counts that element's sites, in the structure's order.", "The formation energy is relative to hcp Hf, ferromagnetic fcc Ni and diamond Ge.", "Our list of phases has no other structure of this formula, so none was compared."], "structure": {"origin_choice": 2, "cell": {"a": 3.792, "c": 8.782}, "sites": [["Hf", "2c", 0.25, 0.25, 0.2545], ["Ni", "2a", 0.75, 0.25, 0], ["Ge", "2b", 0.75, 0.25, 0.5], ["Ge", "2c", 0.25, 0.25, 0.8385]], "relaxed_in": "r²SCAN", "before_relaxation": {"source": "a calculated one from the Alexandria database", "space_group": "P4/nmm", "origin_choice": 2, "cell": {"a": 3.84, "c": 8.736}, "sites": [["Hf", "2c", 0.25, 0.25, 0.2515], ["Ni", "2a", 0.75, 0.25, 0], ["Ge", "2b", 0.75, 0.25, 0.5], ["Ge", "2c", 0.25, 0.25, 0.8339]]}}, "values": {"formation_energy_eV_per_atom": -0.512, "energy_above_hull_meV_per_atom": 90, "cohesive_energy_eV_per_atom": 5.21, "band_gap_eV": 0.0, "states_at_fermi_level_per_eV_per_atom": 0.53, "unenhanced_sommerfeld_coefficient_mJ_per_K2_per_mol_of_atoms": 1.24, "density_g_per_cm3": 10.06, "volume_Å3_per_atom": 15.78, "magnetic_order": "none", "formation_energy_with_spin_orbit_eV_per_atom": -0.511, "band_gap_with_spin_orbit_eV": 0.0, "states_at_fermi_level_with_spin_orbit_per_eV_per_atom": 0.52, "dimensions_of_bonding": 3, "is_polar": false, "nearest_neighbours_Å": {"Ni–Ge": 2.37, "Ge–Ge": 2.68, "Hf–Ge": 2.8}, "neighbours": {"Hf": "8 Ge (4 at 2.80 and 4 at 2.87 Å) and 4 Ni at 2.93 Å [distorted cuboctahedron]", "Ni": "4 Ge at 2.37 Å, 4 Ni at 2.68 Å and 4 Hf at 2.93 Å [distorted cuboctahedron]", "Ge1": "4 Ge at 2.68 Å and 4 Hf at 2.87 Å", "Ge2": "4 Ni at 2.37 Å and 4 Hf at 2.80 Å"}, "shortest_distances_of_other_pairs_Å": {"Hf–Hf": 3.79}, "lowest_mixture_of_other_formulas": [{"formula": "HfNiGe", "space_group": "F-43m", "share_of_atoms": 0.75, "formation_energy_eV_per_atom": -0.802, "structure_is_by_analogy": true}, {"formula": "Ge", "share_of_atoms": 0.25}], "energy_above_that_mixture_meV_per_atom": 90}, "notes_on_the_results": {"notes": ["The relaxed crystal is itself among the listed phases, one from Alexandria.", "No lower state came from starting with parallel or opposed spins. The first, coarse run had moments, which died in the relaxation."]}, "run_times": {"relaxation_and_ground_state": ["The learned potential PET-OMat, first guess at the structure, which DFT may not use (8 atoms): 8 s on 4 vCPUs (AMD EPYC).", "r²SCAN single point, 8 runs: from 9 s (8 atoms, 256 k-points, light settings) to 39 s (16 atoms, 128 k-points, spin-polarised, light settings) on 4 vCPUs (AMD EPYC), summing to 2.3 min.", "r²SCAN single point, 2 runs (16 atoms, 128 k-points, spin-polarised, light settings): 16 to 19 s each on 16 vCPUs (AMD EPYC).", "r²SCAN relaxation, 3 runs (8 atoms): from 9 s (648 k-points, 4 steps) to 21 s (294 k-points, spin-polarised, 5 steps) on 16 vCPUs (AMD EPYC), summing to 45 s.", "r²SCAN single point with band energies (8 atoms, 384 k-points, bands at 178 k-points): 19 s on 4 vCPUs (AMD EPYC).", "r²SCAN single point with density of states (8 atoms, 144 k-points, 1,152-point k-mesh for the density of states): 16 s on 4 vCPUs (AMD EPYC).", "r²SCAN+SOC single point with density of states (8 atoms, 144 k-points, 1,152-point k-mesh for the density of states): 19 s on 16 vCPUs (AMD EPYC).", "Together these used 39 vCPU-minutes."]}}